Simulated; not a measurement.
{"formula": "Y2Mo4O15", "space_group": "P2_1/c", "property": "an insulator's band gap by Slater's half-occupation idea, a semilocal stand-in for GW", "method": {"name": "the DFT-1/2 method, starting from the crystal as relaxed in r²SCAN", "program": "VASP 6.6.1; Quantum ESPRESSO 7.5 for the free atoms' tabulated potentials", "run_in": "PBEsol-1/2", "in_general": "Ferreira, Marques and Teles's method (2008) adds to PBEsol the change in an atom's potential on losing half an electron, cut off to give the widest gap. It is self-consistent, without spin–orbit coupling. Against Tran and Blaha's measured gaps (2017), ours average 0.3 eV too wide for 32 semiconductors (at worst 1.0), and too narrow for five wide-gap oxides (0.5), seven wide-gap halides (1.0), and copper(I) oxide and halides (0.9). Quantum ESPRESSO's atomic code gives that change in the potential, and VASP the levels. Our own scripts trim the change, add it to the PAW data, choose the shells and radii, and find the band edges.", "caveats": ["Its base functional and its rule for d shells were kept here partly because the alternatives overshot measured gaps further, and this crystal may have been among those compared."]}, "values": {"band_gap_in_PBEsol-1/2_in_eV": 4.53, "excess_of_the_least_direct_gap_over_the_band_gap_in_PBEsol-1/2_in_eV": 0.02}, "structure": {"cell": {"a": 6.818, "b": 9.605, "c": 10.587, "beta": 105.27}, "sites": [["Y", "4e", 0.2892, 0.0231, 0.7246], ["Mo", "4e", 0.1196, 0.0962, 0.1551], ["Mo", "4e", 0.4195, 0.7435, 0.9893], ["O", "2a", 0, 0, 0], ["O", "4e", 0.0523, 0.0292, 0.2914], ["O", "4e", 0.1108, 0.2227, 0.6461], ["O", "4e", 0.2557, 0.6352, 0.3843], ["O", "4e", 0.2814, 0.6529, 0.0821], ["O", "4e", 0.3767, 0.0567, 0.1812], ["O", "4e", 0.3802, 0.168, 0.9006], ["O", "4e", 0.4791, 0.1266, 0.6039]], "relaxed_in": "r²SCAN", "starting_structure": "a measured one from the Crystallography Open Database"}, "notes_on_the_results": {"notes": ["Band gap in PBEsol-1/2, by VASP, on the structure that r²SCAN gave: 4.53 eV, indirect, from the zone-boundary point k = (0.5, 0, 0) to Γ. The least direct gap is 4.55 eV, at the zone-boundary point k = (0.5, 0, 0). Here k is in the reciprocal axes of the conventional cell.", "In plain PBEsol, the valence top's projection on the atoms' orbitals is 97% O p. Half an electron was taken from O 2p.", "The radius was scanned on a coarser k-mesh, where plain PBEsol gives a gap of 3.38 eV. With O 2p's potential cut off at 1.24, 1.45 and 1.70 Å, the gap is 4.45, 4.51 and 4.16 eV, so 1.37 Å was taken, at the peak of a curve through those.", "With the correction, the projection is 98% O p at the valence top, and 71% Mo d and 25% O p at the conduction bottom.", "Band gap in r²SCAN itself, by our DFT code in the ground state: 3.76 eV, indirect, from the zone-boundary point k = (0.5, 0, 0) to Γ."]}, "run_times": {"this_calculation": ["VASP, PBEsol-1/2 ground state and band-edge search, with the coarser runs that choose the correction (42 atoms, 20 k-points): 35 min on 16 vCPUs (Intel Xeon)."]}}